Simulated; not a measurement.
{"formula": "TbAgSe2", "space_group": "I4_1md", "property": "refractive index and optical absorption", "method": {"name": "r²SCAN by independent particles, moved to HSE06's gap, without excitons, local fields, phonons or spin–orbit coupling", "program": "our DFT code"}, "notes": ["The 4f electrons of Tb are held in the core, so every transition from or to them is missing, and the real crystal can absorb light below these onsets.", "The onsets share the error of HSE06's gap. In our tests on 80 compounds of Cu or Ag, HSE06 missed the measured gap by 0.35 eV on average, and was usually too narrow.", "The remaining notes are on the crystal's structure and ground state.", "Tb is calculated as trivalent, with its 4f electrons held in the core, so their moment and levels are left out. Its PAW file is pslibrary's, regenerated with an added f projector that was set by agreement with VASP.", "r²SCAN puts Cu's and Ag's filled d levels too high, so such a compound's gap is typically 0.6 to 1.1 eV too narrow, and can close."], "caution": "The crystal's structure or ground state is in some doubt; see the notes after the results.", "values": {"refractive_index_at_long_wavelengths": 2.75, "electronic_permittivity": 7.56, "refractive_index_at_589_nm": 3.05, "refractive_index_at_589_nm_by_polarisation": {"across c": 3.1, "along c": 2.94}, "birefringence_at_long_wavelengths": 0.114, "birefringence_at_589_nm": 0.155, "abbe_number": null, "onset_of_direct_absorption_at_1_per_μm_eV": 2.57, "onset_above_band_gap_eV": 1.14, "onset_of_direct_absorption_at_10_per_μm_eV": 3.11, "direct_absorption_at_589_nm_per_μm": 0, "efficiency_of_an_ideal_solar_cell_0.5_μm_thick_by_direct_absorption_percent": 5.2}, "structure": {"cell": {"a": 5.677, "c": 12.34}, "sites": [["Ag", "4a", 0, 0, 0], ["Tb", "4a", 0, 0, 0.4642], ["Se", "4a", 0, 0, 0.2293], ["Se", "4a", 0, 0, 0.6956]], "relaxed_in": "r²SCAN", "starting_structure": "a calculated one from the Materials Project"}, "ground_state": {"method": "r²SCAN", "program": "our DFT code", "energy_above_hull_meV_per_atom": 39, "magnetic_order_without_4f_moments": "none"}, "notes_on_the_results": {"notes": ["Every transition is moved up by 0.44 eV, which makes the least direct gap 2.50 eV, as in HSE06. The band gap in HSE06 is 1.43 eV, and without phonons nothing is absorbed between the two.", "The transition across r²SCAN's least direct gap, at Γ, is allowed: its Kane energy 2|p|²/m is 3.90 eV, as a mean over polarisations (0.00 across c and 12 along c).", "Some polarisation reaches 1 per μm at 2.51 eV, and at 2.84 eV all of them do, a spread of 0.33 eV. By axis, it is first reached at 2.84 eV across c and 2.51 eV along c.", "Up to 9 eV, the mean ε₂, smoothed, has peaks of 13 at 3.9 eV, 9.0 at 5.5 eV and 9.2 at 6.4 eV.", "The mean index rises by 0.3437 from 656 to 486 nm, for an Abbe number of 6.0, which doesn't count, since the crystal absorbs at or near those wavelengths.", "Sunlight (AM1.5G) offers 31.7 mA/cm² above the band gap of 1.43 eV, of which a film 500 nm thick on a mirror, with no reflection at its front, absorbs 5.2 by direct transitions. With only the radiative loss of a perfect absorber with that gap, a film's efficiency would be 5.2%. With so indirect a gap a real film also absorbs with a phonon's help, as silicon does, and could be far more efficient.", "The remaining notes are on the crystal's structure and ground state.", "The crystal's relaxation moved far from the starting structure.", "The crystal lies 39 meV per atom above another structure of this formula, one built by analogy with a form of TbAgTe₂, in space group P-42_1m."], "on_the_method": {"known_error": "We have no test with 4f electrons held in the core, and in our tests on 54 other crystals with direct gaps over 1.2 eV, it missed the refractive index measured below the gap by 3% on average."}}, "run_times": {"this_property": ["Our DFT code, HSE06 single point with band energies (8 atoms, 75 k-points, bands at 3 k-points): 89 s on 16 vCPUs (AMD EPYC).", "Our DFT code, r²SCAN single point with independent-particle optics, 2 runs (8 atoms, 75 k-points): 15 s (1 k-point for the optics, 25 empty bands) and 97 s (47 empty bands) on 4 vCPUs (AMD EPYC).", "Together these used 31 vCPU-minutes."]}}